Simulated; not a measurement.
{"formula": "Mn3CrO8", "space_group": "P6_3mc", "property": "phonon spectrum", "method": {"name": "harmonic phonons by finite displacements in r²SCAN+U", "program": "The DFT code for the forces and phonopy 4.13 for the interpolation, with our own scripts for the force constants and sums", "known_error": "In our tests of r²SCAN on magnetic insulators, mostly with a U, the highest optical frequency at Γ, without any longitudinal shift, was typically 1% from the measured one and at worst 35% (17 crystals), and the entropy, which lacks the spins' part, up to 22% too low (4)."}, "notes": ["The force constants are from frozen waves at 4 distinct wavevectors, on a superlattice that is at least 11 Å across.", "The LO–TO splitting is from Born charges and ε∞ found by perturbation theory with PBEsol+U, on the crystal as relaxed in PBEsol+U, with a U of 2.8 eV on Cr and 3.9 eV on Mn, so the longitudinal modes and the highest frequency are less sure than the rest.", "The sums over the modes are given whether or not the crystal survives to each temperature, and leave out anharmonicity, thermal expansion and the spins' part.", "An instability between the calculated wavevectors could be missed, as could a weak one to a uniform strain.", "The Debye temperature is that of a Debye spectrum with the same mean frequency, and can lie far from the usual one, which rests on the sound waves.", "The dispersion's lines are in the reciprocal axes of the conventional cell, and run from Γ up to the wave that doubles the primitive cell. A point with * is interpolated, which is least sure for the lowest branches, and can make a real mode imaginary. At ζ = 0 the longitudinal modes have their shift for that direction.", "The remaining notes are on the crystal's structure and ground state.", "In our tests on oxides, the gap in r²SCAN with a U missed measured ones by 0.5 eV on average, and was about as often too wide as too narrow.", "r²SCAN+U can choose the wrong magnetic order, or give one to a crystal that really has none."], "structure": {"cell": {"a": 5.674, "c": 8.724}, "sites": [["Mn", "6c", 0.168, 0.832, 0], ["Cr", "2b", "1/3", "2/3", 0.2797], ["O", "2a", 0, 0, 0.1059], ["O", "2b", "1/3", "2/3", 0.8894], ["O", "6c", 0.168, 0.832, 0.3889], ["O", "6c", 0.479, 0.521, 0.1268]], "relaxed_in": "r²SCAN+U (U = 1.7 eV on Mn and 1 eV on Cr)", "starting_structure": "a calculated one from the Materials Project"}, "values": {"has_imaginary_modes": false, "highest_frequency_cm-1": 715, "optical_frequencies_at_gamma_cm-1": [118, 118, 194, 196, 196, 196, 208, 225, 225, 237, 237, 252, 252, 292, 292, 294, 294, 319, 330, 373, 373, 374, 374, 377, 386, 440, 442, 442, 455, 455, 465, 477, 477, 490, 490, 490, 494, 495, 497, 497, 500, 500, 505, 507, 514, 514, 515, 526, 526, 535, 538, 538, 538, 538, 571, 571, 588, 588, 616, 626, 626, 630, 630, 631, 638, 654, 655, 681, 715], "frequencies_at_zone_boundary_cm-1": {"A": [69, 69, 69, 69, 127, 127, 201, 201, 218, 218, 218, 218, 250, 250, 250, 250, 283, 283, 283, 283, 355, 355, 383, 383, 383, 383, 384, 384, 440, 440, 440, 440, 451, 451, 484, 484, 484, 484, 493, 493, 499, 499, 499, 499, 501, 501, 522, 522, 522, 522, 523, 523, 535, 535, 535, 535, 583, 583, 583, 583, 611, 611, 627, 627, 627, 627, 642, 642, 655, 655, 710, 710], "M": [114, 131, 136, 149, 154, 169, 185, 194, 215, 229, 244, 244, 257, 265, 274, 279, 285, 289, 291, 295, 306, 319, 328, 336, 347, 358, 380, 408, 426, 433, 440, 444, 448, 465, 471, 472, 482, 484, 484, 487, 491, 491, 497, 499, 512, 516, 518, 526, 529, 532, 538, 544, 546, 550, 566, 568, 579, 580, 585, 591, 599, 601, 625, 628, 629, 630, 648, 662, 672, 678, 689, 703], "L": [116, 116, 136, 136, 174, 174, 186, 186, 226, 226, 233, 233, 266, 266, 275, 275, 288, 288, 296, 296, 319, 319, 335, 335, 344, 344, 388, 388, 432, 432, 447, 447, 466, 466, 469, 469, 476, 476, 484, 484, 490, 490, 498, 498, 515, 515, 522, 522, 525, 525, 546, 546, 551, 551, 569, 569, 572, 572, 590, 590, 599, 599, 628, 628, 629, 629, 659, 659, 678, 678, 690, 690]}, "dispersion_cm-1": {"(ζ, 0, 0)": {"ζ = 0": [0, 0, 0, 118, 118, 194, 196, 196, 196, 208, 225, 225, 237, 237, 252, 264, 292, 292, 294, 302, 319, 330, 373, 373, 374, 374, 377, 386, 440, 442, 442, 455, 455, 465, 477, 490, 490, 490, 494, 495, 497, 497, 498, 500, 505, 507, 514, 514, 515, 525, 526, 535, 536, 538, 538, 538, 564, 571, 588, 588, 616, 620, 626, 630, 630, 631, 638, 654, 655, 660, 681, 715], "ζ = 1/4*": [62, 75, 133, 136, 152, 181, 182, 200, 202, 212, 222, 229, 248, 255, 256, 271, 279, 282, 299, 306, 309, 342, 346, 355, 364, 372, 382, 396, 429, 435, 440, 456, 461, 461, 470, 474, 478, 479, 488, 489, 495, 500, 503, 506, 506, 513, 516, 517, 520, 530, 533, 534, 544, 550, 556, 561, 568, 570, 575, 583, 612, 615, 628, 629, 630, 631, 645, 660, 666, 675, 682, 704], "ζ = 1/2": [114, 131, 136, 149, 154, 169, 185, 194, 215, 229, 244, 244, 257, 265, 274, 279, 285, 289, 291, 295, 306, 319, 328, 336, 347, 358, 380, 408, 426, 433, 440, 444, 448, 465, 471, 472, 482, 484, 484, 487, 491, 491, 497, 499, 512, 516, 518, 526, 529, 532, 538, 544, 546, 550, 566, 568, 579, 580, 585, 591, 599, 601, 625, 628, 629, 630, 648, 662, 672, 678, 689, 703]}, "(ζ, ζ, 0)": {"ζ = 0": [0, 0, 0, 118, 118, 194, 196, 196, 196, 208, 225, 225, 237, 237, 252, 264, 292, 292, 294, 302, 319, 330, 373, 373, 374, 374, 377, 386, 440, 442, 442, 455, 455, 465, 477, 490, 490, 490, 494, 495, 497, 497, 498, 500, 505, 507, 514, 514, 515, 525, 526, 535, 536, 538, 538, 538, 564, 571, 588, 588, 616, 620, 626, 630, 630, 631, 638, 654, 655, 660, 681, 715], "ζ = 1/3*": [121, 138, 138, 171, 171, 176, 182, 211, 221, 221, 239, 250, 250, 263, 263, 281, 281, 285, 286, 286, 298, 315, 336, 336, 359, 359, 403, 403, 412, 428, 452, 453, 453, 456, 462, 466, 466, 483, 483, 485, 494, 494, 505, 511, 511, 518, 518, 523, 524, 529, 532, 532, 555, 555, 567, 575, 575, 586, 595, 595, 599, 602, 627, 627, 634, 634, 650, 650, 673, 686, 686, 691], "ζ = 1/2": [114, 131, 136, 149, 154, 169, 185, 194, 215, 229, 244, 244, 257, 265, 274, 279, 285, 289, 291, 295, 306, 319, 328, 336, 347, 358, 380, 408, 426, 433, 440, 444, 448, 465, 471, 472, 482, 484, 484, 487, 491, 491, 497, 499, 512, 516, 518, 526, 529, 532, 538, 544, 546, 550, 566, 568, 579, 580, 585, 591, 599, 601, 625, 628, 629, 630, 648, 662, 672, 678, 689, 703]}, "(0, 0, ζ)": {"ζ = 0": [0, 0, 0, 118, 118, 194, 196, 196, 196, 208, 225, 225, 237, 237, 252, 252, 292, 292, 294, 294, 330, 362, 373, 373, 374, 374, 377, 391, 440, 442, 442, 455, 455, 465, 477, 477, 490, 490, 490, 494, 495, 497, 497, 500, 500, 505, 514, 514, 515, 526, 526, 533, 538, 538, 538, 538, 571, 571, 588, 588, 594, 616, 626, 626, 630, 630, 637, 638, 654, 655, 692, 715], "ζ = 1/4*": [34, 34, 67, 102, 102, 175, 196, 206, 206, 206, 224, 224, 241, 241, 253, 253, 288, 288, 288, 288, 340, 361, 377, 377, 379, 379, 379, 389, 440, 440, 443, 449, 449, 460, 480, 480, 488, 488, 491, 495, 496, 498, 498, 500, 500, 504, 516, 516, 517, 525, 525, 530, 536, 536, 537, 537, 575, 575, 587, 587, 602, 615, 626, 626, 629, 629, 640, 640, 654, 655, 698, 715], "ζ = 1/2": [69, 69, 69, 69, 127, 127, 201, 201, 218, 218, 218, 218, 250, 250, 250, 250, 283, 283, 283, 283, 355, 355, 383, 383, 383, 383, 384, 384, 440, 440, 440, 440, 451, 451, 484, 484, 484, 484, 493, 493, 499, 499, 499, 499, 501, 501, 522, 522, 522, 522, 523, 523, 535, 535, 535, 535, 583, 583, 583, 583, 611, 611, 627, 627, 627, 627, 642, 642, 655, 655, 710, 710]}}, "density_of_states": {"bin_width_cm-1": 40, "percent_of_modes": [0, 1, 2, 3, 5, 6, 7, 6, 5, 4, 4, 10, 14, 10, 8, 8, 5, 3]}, "mean_frequency_cm-1": 433, "mean_frequency_by_element_cm-1": {"Mn": 336, "Cr": 309, "O": 484}, "debye_temperature_of_the_mean_frequency_K": 830, "widest_gap_cm-1": 0, "zero_point_energy_meV_per_atom": 80.5, "vibrational_free_energy_meV_per_atom": {"50 K": 80, "100 K": 80, "200 K": 75, "298 K": 64, "600 K": -1, "1000 K": -143}, "vibrational_entropy_J_per_K_mol_atoms": {"50 K": 0.4, "100 K": 2.0, "200 K": 7.5, "298 K": 13.4, "600 K": 27.7, "1000 K": 39.6}, "isochoric_heat_capacity_J_per_K_mol_atoms": {"50 K": 1.0, "100 K": 4.3, "200 K": 12.2, "298 K": 17.3, "600 K": 22.6, "1000 K": 24.1}, "isochoric_specific_heat_at_298_K_J_per_g_K": 0.602, "mean_on_site_force_constant_N_per_m": {"Mn": 451, "Cr": 344, "O": 240}, "rms_displacement_along_one_axis_at_298_K_Å": {"Mn": 0.057, "Cr": 0.059, "O": 0.068}, "rms_displacement_along_one_axis_at_0_K_Å": {"Mn": 0.035, "Cr": 0.036, "O": 0.051}, "rms_displacement_by_axis_at_298_K_Å": {"Mn": {"c": 0.064, "perpendicular to c": 0.053}, "Cr": {"c": 0.056, "perpendicular to c": 0.06}, "O": {"c": 0.071, "perpendicular to c": 0.067}}}, "ground_state": {"method": "r²SCAN+U", "program": "dft", "energy_above_hull_meV_per_atom": 63, "magnetic_order": "ferromagnetic"}, "notes_on_the_results": {"notes": ["The optical frequencies at Γ are without the shift of the longitudinal modes, which takes none above the highest.", "The zone's boundary is listed only where a wave doubles the cell. The softest mode there has 50% of its kinetic energy on Mn, 35% on O and 14% on Cr, and moves the atoms mostly perpendicular to c.", "The spectrum has no gap wider than 6 cm⁻¹.", "The forces are those of its calculated ferromagnetic order at 0 K."]}, "run_times": {"this_property": ["r²SCAN+U single point, 70 runs (spin-polarised): from 62 s (24 atoms, 384 k-points) to 19 min (48 atoms, 192 k-points) on 16 vCPUs (Intel Xeon), summing to 9.0 h.", "PBEsol+U single point, 16 runs (24 atoms, spin-polarised): from 17 s (48 k-points, light settings) to 2.5 min (288 k-points) on 4 vCPUs (Intel Xeon), summing to 14 min.", "PBEsol+U search for the lowest filling of the orbitals, 2 runs (24 atoms, 18 k-points, spin-polarised, light settings): 39 s to 3.4 min each on 4 vCPUs (Intel Xeon).", "PBEsol+U relaxation (24 atoms, 100 k-points, spin-polarised, 5 steps): 49 s on 16 vCPUs (Intel Xeon).", "PBEsol+U single point with band energies, 2 runs (24 atoms, 245 k-points, spin-polarised): 26 s (bands at 67 k-points) and 59 s (bands at 41 k-points) on 16 vCPUs (Intel Xeon).", "PBEsol+U DFPT permittivity and Born charges with their ground state (24 atoms, 245 k-points, further k-points of its own for the field's response, spin-polarised): 3.4 min on 16 vCPUs (Intel Xeon).", "phonopy, phonon spectrum and thermal properties from given force constants (24 atoms): 4 s on 4 vCPUs (AMD EPYC).", "phonopy, phonon density of states from given force constants (24 atoms): 2 s on 4 vCPUs (AMD EPYC).", "phonopy, phonon dispersion from given force constants (24 atoms): 1 s on 4 vCPUs (AMD EPYC).", "Together these used 147 vCPU-hours."]}}